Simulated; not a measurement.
{"formula": "RhZn3Ga", "space_group": "P2_13", "property": "plasma frequency and Fermi velocity", "method": {"name": "r²SCAN", "program": "The DFT code and BoltzTraP2 26.3.1", "known_error": "In our tests on 28 metals, its plasma frequencies missed the measured ones by 13% in the median and were mostly too high, most of all in the magnets Fe and FeSn, at 1.7 and 2.6 times the measured."}, "notes": ["BoltzTraP2 interpolated the bands from 791 irreducible k-points. The sums over the Fermi surface are at 300 K, without spin–orbit coupling. The plasma frequency is Drude's, unscreened. All electrons are taken to have one mean free path λ, which isn't calculated. Correlations that make electrons heavier are left out."], "values": {"plasma_frequency_eV": 4.25, "rms_fermi_velocity_1e5_m_per_s": 6.9, "resistivity_times_mean_free_path_1e-16_ohm_m2": 20.1}, "structure": {"cell": {"a": 6.58}, "sites": [["Rh", "4a", 0.3105, 0.3105, 0.3105], ["Zn", "12b", 0.0405, 0.6218, 0.1983], ["Ga", "4a", 0.9357, 0.9357, 0.9357]], "relaxed_in": "r²SCAN", "starting_structure": "a calculated one from the Alexandria database"}, "ground_state": {"method": "r²SCAN", "program": "dft", "energy_above_hull_meV_per_atom": 37, "magnetic_order": "none"}, "notes_on_the_results": {"notes": ["On their own k-mesh, these sums have 0.21 states per eV and atom at the Fermi level."]}, "run_times": {"this_property": ["r²SCAN single point with band energies, 9 runs (20 atoms, 250 k-points): from 8 s (bands at 22 k-points) to 2.6 min (bands at 320 k-points) on 16 vCPUs, summing to 10 min.", "BoltzTraP2, band interpolation and Boltzmann transport, 5 runs (20 atoms, 11 bands): from 4 s (22 irreducible k-points) to 10 s (791 irreducible k-points) on 4 vCPUs, summing to 34 s.", "Together these used 2.8 vCPU-hours."]}}